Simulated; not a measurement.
{"formula": "FeCr2Te4", "space_group": "C2/m", "property": "electric field gradients and quadrupole couplings", "method": {"name": "r²SCAN", "program": "dft", "known_error": "In our tests on 74 crystals, none a known magnet or with a U, 83 quadrupole couplings lay typically 10% from the measured ones, but small ones can be far off, and in four salts with nearly degenerate d orbitals Fe's Mössbauer splittings were mostly 1.6 to 3 times too large."}, "notes": ["The gradients are for atoms at rest. Vzz is the tensor's principal value of largest size. A coupling is the size of eQVzz/h, for the isotope's tabulated quadrupole moment Q (Stone, IAEA, INDC(NDS)-0833, 2021). A site's number counts its element's sites in the structure's order.", "Spin–orbit coupling is left out, which can move the gradients at and beside Te. In our tests it moved some heavy elements' by next to nothing, and Bi's in Bi₂Se₃ by over half.", "The gradients are those of the magnetic state, whose order, uneven filling of the orbitals or slight distortion can give a site a gradient or an asymmetry that the structure's symmetry forbids. Where it makes a site's atoms differ, the largest is given. An NQR line leaves out the hyperfine field of that order, which would split it.", "The remaining notes are on the crystal's structure and ground state.", "r²SCAN can give a metal moments that are too large, or that the real one lacks, and can choose the wrong order."], "caution": "Some of these results are doubtful; see the notes after them.", "structure": {"cell": {"a": 13.921, "b": 4.091, "c": 6.973, "beta": 120.54}, "sites": [["Fe", "2a", 0, 0, 0], ["Cr", "4i", 0.2518, 0, 0.2612], ["Te", "4i", 0.1256, 0, 0.4597], ["Te", "4i", 0.3718, 0, 0.0381]], "relaxed_in": "r²SCAN", "starting_structure": "a calculated one from the Materials Cloud three-dimensional crystals database, as copied in the data set Massive Atomic Diversity"}, "values": {"sites": {"Fe": {"Vzz_1e21_V_per_m2": 10.2, "asymmetry": 0.73}, "Cr": {"Vzz_1e21_V_per_m2": 0.42, "asymmetry": 0.63, "Vzz_axis": "at 71° to its shortest bond (to Te)", "isotope": "53Cr", "quadrupole_coupling_size_MHz": 1.51, "highest_NQR_line_MHz": 0.804}, "Te1": {"Vzz_1e21_V_per_m2": 10.6, "asymmetry": 0.22}, "Te2": {"Vzz_1e21_V_per_m2": -9.43, "asymmetry": 0.46}}}, "ground_state": {"method": "r²SCAN", "program": "dft", "energy_above_hull_meV_per_atom": 52, "magnetic_order": "ferromagnetic"}, "notes_on_the_results": {"notes": ["By Löwdin's projections, Cr's d orbitals hold 4.88 electrons, and dxy + dx²−y² − (dxz + dyz)/2 − dz² is −0.01, with z along the axis of Vzz. These counts move charge from anions to cations, so they compare only between sites with like neighbours, and to about 0.03 electron. A positive imbalance makes Vzz more positive, but uneven p orbitals, which aren't counted, often outweigh it.", "At Fe, Te1 and Te2, a coarser mesh of k-points may change the gradient by up to a quarter, or by 0.04 × 10²¹ V/m² where it is small."]}, "run_times": {"this_property": ["r²SCAN single point with electric field gradients, 2 runs (7 atoms, spin-polarised): 53 s (1,080 k-points) and 2.3 min (2,304 k-points) on 16 vCPUs (AMD EPYC).", "r²SCAN single point (7 atoms, 576 k-points, spin-polarised): 54 s on 16 vCPUs (AMD EPYC).", "Together these used 66 vCPU-minutes."]}}